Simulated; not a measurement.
{"formula": "GaSe", "space_group": "P6_3/mmc", "property": "point defect", "of": {"defect": "As on Se's site"}, "method": {"name": "r²SCAN+rVV10 supercell at one k-point, searched from several starting structures in PBEsol, corrected for its size, and set against HSE06's band edges", "program": "VASP 6.6.1, with our DFT code for the band edges and the permittivity, and pydefect 0.10.1 for the correction", "known_error": "Twenty-four acceptors' levels were 0.26 eV from measured ones on average, and mostly too deep; formation energies were 0.5 eV off for Schottky and Frenkel pairs, nearly all in halides, and a like calculation of neutral oxygen vacancies was 0.8 eV off."}, "notes": ["Charges from +1 to −1 were calculated, in a supercell of 56 atoms whose images lie 9.9 Å apart. There, at one mean-value k-point, away from Γ, VASP relaxed seven defect structures with PBEsol, and then, with r²SCAN+rVV10, the best at each charge that the defect held. A relaxation stops, often at its first step in the second functional, once it is predicted to gain under 4 meV more in the first or 8 meV in the second, and that gain is counted. One that runs out of steps may have up to 50 meV left. The size correction (after Kumagai and Oba) uses a static permittivity of 6.0 to 10.3 by axis.", "Only the nearest neighbours are listed, so longer bonds may be left out.", "The remaining notes are on the crystal's structure and ground state.", "The gap in r²SCAN+rVV10 is typically 20 to 30% too narrow, by our tests."], "caution": "Some of these results are doubtful; see the notes after them.", "values": {"host_band_gap_eV": 1.88, "stable_charges": [0, -1], "transition_levels": [{"charges": "0/-1", "above_valence_band_eV": 0.06, "below_conduction_band_eV": 1.82, "kind": "shallow acceptor"}], "formation_energy_with_fermi_level_at_valence_band_top_eV": {"0": 1.32, "-1": 1.39}, "formation_energy_with_fermi_level_in_mid_gap_eV": 0.45, "growth_for_these_energies": {"favours_the_defect": "most", "chemical_potentials_from_elements_at_0_K_eV": {"As": -0.29, "Se": -0.77}, "in_equilibrium_with": ["solid GaAs from the Materials Project"]}}, "structure": {"cell": {"a": 3.754, "c": 16.115}, "sites": [["Ga", "4f", "1/3", "2/3", 0.1745], ["Se", "4f", "1/3", "2/3", 0.6027]], "relaxed_in": "r²SCAN+rVV10", "starting_structure": "a measured one from the Crystallography Open Database"}, "ground_state": {"method": "r²SCAN+rVV10", "program": "our DFT code", "energy_above_hull_meV_per_atom": 0, "magnetic_order": "none"}, "notes_on_the_results": {"notes": ["Aligned by the mean electrostatic potential, HSE06's valence-band top lies 0.19 eV below r²SCAN+rVV10's, and its conduction-band bottom 0.26 eV above r²SCAN+rVV10's, whose gap is 1.44 eV with the supercell's settings. Unless it is said below, a deep level stays put while those edges move, so its depth changes by that edge's shift.", "The level (0/−1) is shallow: no deeper state of its hole was found by a search that began in PBEsol, and a hydrogen-like model with a calculated band mass of 0.34 free-electron masses binds it by roughly 0.063 eV.", "At a charge of −1, it has 3 Ga at 2.41 Å, where Se had 3 Ga at 2.46 Å.", "With the Fermi level at the valence-band top, the formation energy is 1.90 eV at a charge of +1. By these runs that charge is never stable, and in a larger cell the defect may not keep it.", "With the Fermi level less than 0.49 eV below the conduction-band bottom its energy is below zero, so it would form until it had pushed the Fermi level back."]}, "run_times": {"this_property": ["Our DFT code, r²SCAN single point, 2 runs (8 atoms): 7 s (72 k-points) and 7 s (300 k-points) on 4 vCPUs (AMD EPYC).", "Our DFT code, r²SCAN single point with band energies, 3 runs (8 atoms): from 6 s (72 k-points, bands at 8 k-points) to 11 s (72 k-points, bands at 56 k-points) on 4 vCPUs (AMD EPYC), summing to 23 s.", "Our DFT code, HSE06 single point with band energies (8 atoms, 98 k-points, bands at 3 k-points): 51 s on 16 vCPUs (AMD EPYC).", "Our DFT code, r²SCAN DFPT Γ-point phonons, permittivity and Born charges with their ground state (8 atoms, 128 k-points, 432-point k-mesh for the density and further k-points of its own for the field's response): 32 s on 16 vCPUs (AMD EPYC).", "pydefect, finite-size charge corrections, 6 runs: 3 to 4 s each on 4 vCPUs (AMD EPYC), summing to 19 s.", "Its runs, timed or not, include those on the perfect crystal, and any on an element, but not those behind its hull of competing phases."]}}